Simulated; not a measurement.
{"series": "A molecule parts over two of the surface's atoms (the proton's relay: none; the surface: AlN(10-10), with one NH₂ on each top Al and one H on each top N; the atoms to which its halves are drawn: Al and NH₂)", "what_changes": "the etchant", "about": "These values are gathered from the members' own records, and the series may have further members that aren't given here. A pair of members is compared in the methods that have both. The methods disagree on it if two put it in opposite orders, each by more than any stated margin, and it's otherwise too close to tell if one is within that margin. Signs are counted likewise. A percentage is null where the mean size is within the margin. Agreement between methods doesn't show that they're right.", "quantities": [{"quantity": "the reaction energy, in eV", "methods_and_checks": ["Plane-wave PAW DFT on slabs in VASP 6.6.1, with no zero-point terms. A learned potential proposed the structures, r²SCAN+rVV10 converged them, and any other method is a single point on those. This sort of step hasn't been checked against measurements. Where 17 saddles from the same search were set against experiments, mostly for small molecules on silicon and metals, r²SCAN+rVV10's energy from the gas was off by 0.38 eV on average (70% of their mean size), and too low in 16. These checks, and any counts of repeated searches, are from calculations in our DFT code, another code. The quickest 26 of 28 steps that were searched afresh in both codes had the same sort of outcome, though in one a search found only a part of the path. Their r²SCAN+rVV10 barriers and other energies differed by a mean 0.018 eV (under 2%), and by at most 0.05 eV but for two reaction energies (0.13 and 0.28 eV), whose searches probably found different products. The other 2 weren't compared. RPBE has no dispersion term, so can put a state that dispersion binds, as it does a large adsorbed molecule, far too high. The methods' agreement is therefore also counted without it."], "members": [{"member": "HBr", "note": "Its own record lists a doubt. It's to the lowest product found. The path's own is -0.85 eV in r²SCAN+rVV10.", "r²SCAN+rVV10": -0.96, "HSE06-D3(BJ)": -1.11, "rev-vdW-DF2": -0.92, "RPBE": -0.85}, {"member": "HCl", "note": "Its own record lists a doubt. It's to the lowest product found. The path's own is -0.90 eV in r²SCAN+rVV10.", "r²SCAN+rVV10": -1.03, "HSE06-D3(BJ)": -1.09, "rev-vdW-DF2": -0.98, "RPBE": -0.97}, {"member": "HF", "note": "Its own record lists a doubt.", "r²SCAN+rVV10": -1.44, "HSE06-D3(BJ)": -1.31, "rev-vdW-DF2": -1.37, "RPBE": -1.57}, {"member": "HI", "note": "Its own record lists a doubt. It's to the lowest product found. The path's own is -0.62 eV in r²SCAN+rVV10.", "r²SCAN+rVV10": -0.7, "HSE06-D3(BJ)": -0.98, "rev-vdW-DF2": -0.69, "RPBE": -0.55}], "agreement": {"margin": 0.03, "all methods but RPBE": {"on_each_member's_sign": {"agree": 4, "disagree": 0}, "on_each_pair's_order": {"agree": 5, "disagree": 0, "too_close_to_tell": 1}}, "all methods": {"on_each_member's_sign": {"agree": 4, "disagree": 0}, "on_each_pair's_order": {"agree": 5, "disagree": 0, "too_close_to_tell": 1}}, "HSE06-D3(BJ) against r²SCAN+rVV10": {"on_each_member's_sign": {"agree": 4, "disagree": 0}, "on_each_pair's_order": {"agree": 5, "disagree": 0, "too_close_to_tell": 1}, "mean_difference": -0.09, "mean_absolute_difference_as_percent_of_the_mean_size": 15.0, "mean_absolute_difference_in_changes_between_members_as_percent_of_their_mean_size": 57.6}, "rev-vdW-DF2 against r²SCAN+rVV10": {"on_each_member's_sign": {"agree": 4, "disagree": 0}, "on_each_pair's_order": {"agree": 6, "disagree": 0}, "mean_difference": 0.0425, "mean_absolute_difference_as_percent_of_the_mean_size": 4.1, "mean_absolute_difference_in_changes_between_members_as_percent_of_their_mean_size": 8.3}, "RPBE against r²SCAN+rVV10": {"on_each_member's_sign": {"agree": 4, "disagree": 0}, "on_each_pair's_order": {"agree": 6, "disagree": 0}, "mean_difference": 0.0475, "mean_absolute_difference_as_percent_of_the_mean_size": 10.9, "mean_absolute_difference_in_changes_between_members_as_percent_of_their_mean_size": 38.9}}}]}